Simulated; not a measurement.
{"formula": "Y6FeSi2S14", "space_group": "P3", "property": "Bader charges", "method": {"name": "r²SCAN, with Bader's analysis of the density", "program": "our DFT code", "known_error": "In our tests on over 100 crystals, our DFT code's and VASP's mean charges of an element differed by 0.01 e in the median, and by about 0.3 e at most, in perchlorates, where our DFT code's match a calculation with all the electrons."}, "notes": ["Sites are numbered by element in the order of the structure's list, and are given only where an element's atoms differ by 0.05 e or more.", "A Bader charge is not an oxidation state: in a salt it's usually smaller, and in an alloy it also counts how the atoms share the space.", "Our own script averages the atoms' charges, and gives any maximum of the density on a bond between two like atoms of a non-metal or metalloid to those atoms.", "The remaining notes are on the crystal's structure and ground state.", "r²SCAN can choose the wrong magnetic order, or give one to a crystal that really has none."], "caution": "The crystal's structure or ground state is in some doubt; see the notes after the results.", "values": {"mean_charges_e": {"Y": 2.05, "Fe": 1.09, "Si": 2.72, "S": -1.34}, "charges_of_unlike_sites_e": {"S1": -1.41, "S2": -1.41, "S3": -1.29, "S4": -1.38, "S5": -1.3, "S6": -1.37}, "mean_basin_volumes_Å3": {"Y": 14.5, "Fe": 10.8, "Si": 5.3, "S": 26.2}}, "structure": {"cell": {"a": 9.82, "c": 5.695}, "sites": [["Y", "3d", 0.1311, 0.358, 0], ["Y", "3d", 0.356, 0.2253, 0.4982], ["Fe", "1a", 0, 0, 0.7859], ["Si", "1b", "1/3", "2/3", 0.4159], ["Si", "1c", "2/3", "1/3", 0.9094], ["S", "1b", "1/3", "2/3", 0.7841], ["S", "1c", "2/3", "1/3", 0.278], ["S", "3d", 0.0927, 0.2463, 0.5449], ["S", "3d", 0.1057, 0.5832, 0.2678], ["S", "3d", 0.2478, 0.1568, 0.0244], ["S", "3d", 0.5233, 0.1057, 0.7617]], "relaxed_in": "r²SCAN", "starting_structure": "a calculated one from the Materials Project"}, "ground_state": {"method": "r²SCAN", "program": "our DFT code", "energy_above_hull_meV_per_atom": 0, "magnetic_order": "antiferromagnetic", "kind_of_order_is_decided_in_this_method": false}, "notes_on_the_results": {"notes": ["The remaining notes are on the crystal's structure and ground state.", "The magnetic order is undecided, since the lowest states are too close to rank with confidence.", "A distortion to a lower symmetry strains the crystal by up to 0.4% and shifts atoms by up to 0.04 Å, which is averaged out in the structure that is given.", "Without a U, the gap in r²SCAN of a compound with moments on an open d shell can be several times too narrow."]}, "run_times": {"this_property": ["Our DFT code, r²SCAN single point with Bader charges (46 atoms, 48 k-points, spin-polarised): 4.7 min on 16 vCPUs (AMD EPYC)."]}}